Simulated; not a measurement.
{"material": "amorphous As₄₉Sb₁₆S₂₂Se₁₃", "nominal_atomic_percent": {"As": 49.0, "S": 22.0, "Sb": 16.0, "Se": 13.0}, "how_its_cells_were_made": "A learned potential (a NEP) cooled 6 melts of about 100 atoms (starting temperature 1200 K) at 0.7 K/ps, under 0.3 GPa, and another, PET-MAD, annealed them. VASP, in r²SCAN+rVV10 without spin, then relaxed each glass's atoms and volume at 0 K. The melts were cooled under a load, which was chosen to bring six trial glasses near their measured densities. So fast a quench leaves more disorder than a real glass has, and the composition may really crystallise or unmix.", "cell": "Number 2 of 6. One cell's values scatter about the glass's.", "atoms_in_the_cell": {"As": 50, "S": 22, "Sb": 16, "Se": 13}, "structure": {"method": "A learned potential's quench, last relaxed in r²SCAN+rVV10 by our DFT code.", "cubic_cell_side_angstrom": 14.003, "positions_angstrom": {"As": [[6.78, 9.71, 2.69], [4.66, 11.46, 11.73], [3.28, 9.46, 1.96], [9.59, 12.93, 2.95], [11.8, 9.8, 3.02], [7.81, 12.11, 13.45], [2.55, 11.82, 2.23], [4.84, 5.43, 11.49], [1.58, 3.6, 11.8], [13.51, 8.64, 1.63], [2.73, 5.03, 10.12], [5.67, 10.91, 13.96], [11.42, 6.8, 4.33], [11.34, 10.62, 13.13], [10.15, 13.77, 11.28], [4.71, 8.93, 3.91], [3.72, 3.78, 12.95], [9.97, 8.11, 2.69], [10.83, 9.75, 6.35], [6.17, 8.55, 13.34], [11.93, 12.21, 2.48], [3.45, 0.61, 0.18], [4.84, 1.63, 12.34], [8.0, 10.91, 11.29], [2.78, 12.68, 12.79], [1.31, 8.71, 3.35], [12.14, 9.57, 8.52], [7.4, 12.6, 5.48], [11.73, 5.95, 10.8], [9.16, 4.71, 1.99], [11.72, 12.83, 0.12], [7.35, 4.74, 0.25], [11.98, 11.85, 5.84], [4.31, 10.81, 5.5], [0.85, 11.09, 3.88], [9.82, 13.33, 5.41], [7.89, 2.34, 13.72], [8.38, 4.89, 5.44], [10.43, 11.34, 10.91], [8.71, 5.22, 12.25], [11.12, 4.18, 0.61], [9.22, 10.31, 0.39], [1.19, 11.4, 0.18], [12.31, 2.55, 5.6], [8.49, 8.83, 12.56], [12.82, 8.67, 5.36], [8.26, 2.4, 2.15], [9.95, 1.79, 5.04], [10.4, 1.28, 2.63], [10.01, 3.13, 12.68]], "S": [[6.54, 7.81, 1.45], [1.21, 3.77, 1.55], [6.86, 0.49, 4.38], [6.73, 7.56, 9.41], [2.75, 12.29, 9.16], [2.07, 11.19, 5.77], [6.14, 3.9, 10.49], [9.07, 6.73, 6.71], [4.4, 5.78, 7.58], [3.63, 1.18, 10.5], [0.06, 11.14, 11.02], [2.91, 5.58, 4.55], [12.57, 1.08, 7.33], [7.09, 0.24, 9.32], [13.48, 8.03, 7.55], [2.32, 6.85, 13.89], [8.41, 8.9, 4.12], [11.94, 4.36, 6.82], [4.21, 0.62, 6.46], [7.27, 3.73, 7.01], [13.96, 13.3, 13.99], [6.52, 5.65, 4.35]], "Sb": [[10.81, 6.51, 13.31], [1.81, 0.42, 6.69], [8.49, 5.87, 8.99], [0.33, 5.62, 13.1], [9.48, 0.17, 8.74], [3.28, 5.05, 1.29], [5.09, 4.18, 5.69], [1.66, 3.13, 3.97], [4.47, 0.02, 3.86], [6.13, 12.54, 7.86], [1.08, 13.37, 10.74], [1.81, 10.09, 9.56], [6.76, 8.55, 7.16], [4.22, 3.14, 8.92], [12.27, 2.89, 9.01], [2.07, 5.75, 6.82]], "Se": [[1.01, 0.46, 4.23], [12.36, 0.62, 10.95], [12.94, 11.93, 7.99], [13.88, 7.04, 10.95], [1.56, 3.15, 7.38], [9.69, 2.71, 9.15], [10.36, 7.64, 9.79], [4.1, 2.52, 3.16], [8.1, 10.68, 7.91], [4.26, 9.43, 7.48], [3.51, 9.39, 11.47], [5.47, 13.95, 1.23], [12.86, 6.43, 2.45]]}}, "density": {"method": "The volume that VASP's r²SCAN+rVV10 gave after the learned potential's quench.", "known_error": "It was about 4% under the measured density in 32 chalcogenide glasses and films.", "g_per_cm3": 4.49}, "thermal_conductivity": {"method": "Calculated by the harmonic theory of Allen and Feldman, in r²SCAN+rVV10 without spin, by our plane-wave PAW DFT code. That relaxed the cell's atoms again at its volume, to 0.003 eV/Å, and found its force constants by perturbation theory, at 300 eV and Γ. They were interpolated to 4×4×4 wavevectors, with the long-ranged forces of the Born charges. A mode's diffusivity sums its couplings to the others by the heat flux, and we gave that sum's delta function a Gaussian's standard deviation of 0.46 meV, which is four spacings of the lower half of the modes. The modes have Bose–Einstein statistics, and the structure is frozen at every temperature. Anharmonicity, the long free paths of sound waves, any electrons' heat and a film's interfaces are left out.", "known_error": "It usually reads low, and it failed its check on changes. For about 35 chalcogenide glasses and films at room temperature, it gave a median of about 0.75 of the measured value, and 0.6 to 1.15 for eight in ten. Most bulk selenides read about 0.7, as did Ge₂Sb₂Te₅, the best-measured film, while one laboratory's films and two Te-rich glasses mostly read high. It followed the changes among bulk Ge–Ga–Se glasses, but among like tellurides it did worse than assuming none. Other temperatures are unchecked, and many such glasses soften or crystallise below 600 K.", "at_300_k_w_per_m_k": 0.154, "along_x_y_and_z_at_300_k_w_per_m_k": [0.169, 0.122, 0.17], "by_temperature_w_per_m_k": {"100 K": 0.138, "150 K": 0.147, "200 K": 0.151, "250 K": 0.153, "300 K": 0.154, "400 K": 0.155, "500 K": 0.156, "600 K": 0.156}}, "dielectric_response": {"method": "Perturbation theory in r²SCAN+rVV10 by our DFT code, on one shifted k-point, with the ions' part from the harmonic modes at Γ. One soft mode can dominate that part in a cell.", "known_error": "These weren't checked against measurements, and defect levels in a quenched cell's gap can inflate them. In 99 chalcogenide cells the electronic constant was a median 6% above that of a method in VASP, and the static one 9%. In this cell, the program warned that the k-points may be too few for this response.", "electronic_dielectric_constant": 10.7, "static_dielectric_constant": 17.4, "mean_born_charges_e": {"As": 0.43, "S": -2.05, "Sb": 2.93, "Se": -1.78}}, "run_times": ["r²SCAN+rVV10 relaxation, perturbation theory with a field and Allen–Feldman sums in our DFT code (101 atoms): 843 s on 16 vCPUs (AMD EPYC)."]}